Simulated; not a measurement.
{"formula": "PbZnTi2O6", "space_group": "C2/c", "property": "effective masses", "method": {"name": "r²SCAN without spin–orbit coupling or phonons, as the bare bands' conductivity masses, averaged over each edge's carriers at 300 K", "program": "The DFT code and BoltzTraP2 26.3.1", "known_error": "We have no test on bands as narrow as its holes', whose masses depend strongly on the functional, and whose real carriers often hop as small polarons, while in our tests the electrons' masses of 12 semiconductors were 8% off HSE06's."}, "notes": ["A carrier's mass is the harmonic mean over directions.", "The distance to the next band is the least at one k-point, among the states within 0.1 eV of the edge.", "A density-of-states mass gives the effective density of states at 300 K, and can lie under the conductivity mass where a band isn't parabolic.", "Spin–orbit coupling on its heavy atoms can change the masses markedly.", "Coordinates of k are in the reciprocal axes of the conventional cell.", "The remaining notes are on the crystal's structure and ground state.", "In a wide-gap oxide of Ti, V, Nb, Ta, Mo or W, the gap in r²SCAN is typically 0 to 15% below the measured edge of absorption, by our tests."], "structure": {"cell": {"a": 9.214, "b": 11.103, "c": 6.312, "beta": 114.51}, "sites": [["Pb", "4e", 0, 0.1007, 0.25], ["Zn", "4e", 0, 0.7979, 0.25], ["Ti", "8f", 0.1428, 0.4229, 0.1679], ["O", "8f", 0.0984, 0.2764, 0.0496], ["O", "8f", 0.1157, 0.4554, 0.4501], ["O", "8f", 0.1368, 0.0766, 0.6924]], "relaxed_in": "r²SCAN", "starting_structure": "a calculated one from the Alexandria database"}, "values": {"electron_mass_mₑ": 2.8, "electron_masses_by_direction_mₑ": {"at 3° from c": 1.6, "at 3° from the normal to the bc plane": 3.4, "along b": 6.1}, "electron_density_of_states_mass_mₑ": 4.1, "effective_density_of_conduction_states_at_300_K_per_cm3": 2.1e+20, "conduction_bottom_at": "near k = (0.8, 0, −0.17)", "distance_to_the_next_conduction_band_eV": 0.19, "hole_mass_mₑ": 6.7, "hole_masses_by_direction_mₑ": {"at 10° from the normal to the ab plane": 4.9, "along b": 7.3, "at 10° from a": 9.5}, "hole_density_of_states_mass_mₑ": 5.7, "effective_density_of_valence_states_at_300_K_per_cm3": 3.4e+20, "valence_top_at": "Γ", "distance_to_the_next_valence_band_eV": 0.24}, "ground_state": {"method": "r²SCAN", "program": "dft", "energy_above_hull_meV_per_atom": 70, "magnetic_order": "none"}, "run_times": {"this_property": ["r²SCAN single point with band energies, 5 runs (20 atoms, 36 k-points): from 8 s (bands at 54 k-points) to 41 s (bands at 320 k-points) on 16 vCPUs (Intel Xeon), summing to 2.1 min.", "r²SCAN single point with band energies (20 atoms, 36 k-points, bands at 1 k-point): 16 s on 4 vCPUs (Intel Xeon).", "BoltzTraP2, band interpolation and Boltzmann transport (20 atoms, 5 bands, 555 irreducible k-points): 5 s on 4 vCPUs (AMD EPYC).", "Together these used 35 vCPU-minutes."]}}